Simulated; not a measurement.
{"formula": "Sc4Mg2Hf", "space_group": "Cmmm", "property": "magnetic ground state among collinear orders", "method": {"name": "r²SCAN", "program": "dft", "known_error": "On metals with no moment on V to Ni or in an f shell in our tests, it told rightly whether a magnet has a net moment or is an antiferromagnet in 4 of 7, gave moments to 7 of 18 that have no magnetic order, and made weak magnets' moments several times too large. Its competing phases and elements may have used any of our builds. Put on one zero, their energies agreed within 0.13 meV per atom in nine of ten, but about one magnetic run in fifty ended in another state."}, "notes": ["The moments are spins alone, and a site's is that within a sphere whose radius is about 0.4 of its atom's shortest bond.", "A label such as Sc1 counts that element's sites, in the structure's order.", "The values with spin–orbit coupling rest on a further run, with no atom moved and the spins started along c. All the others leave it out.", "r²SCAN can give a metal moments that are too large, or that the real one lacks, and can choose the wrong order."], "caution": "Some of these results are doubtful; see the notes after them.", "structure": {"cell": {"a": 3.236, "b": 32.837, "c": 3.207}, "sites": [["Sc", "4i", 0, 0.0677, 0], ["Sc", "4j", 0, 0.3601, 0.5], ["Mg", "4i", 0, 0.2097, 0], ["Hf", "2c", 0.5, 0, 0.5]], "relaxed_in": "r²SCAN", "starting_structure": "a calculated one from the Alexandria database"}, "values": {"magnetic_order": "antiferromagnetic", "kind_of_order_is_decided_in_this_method": true, "net_moment_μB_per_formula_unit": 0.0, "site_moments_μB": {"Sc1": [0.13, -0.13], "Sc2": [0.51, -0.51]}, "with_spin_orbit": {"sizes_of_spin_moments_μB": {"Sc": {"from": 0.14, "to": 0.51}}}, "without_it_on_the_same_k_points": {"sizes_of_spin_moments_μB": {"Sc": {"from": 0.14, "to": 0.51}}}, "list_of_orders": [{"order": "spins opposed in none of the Sc2–Sc2 pairs at 3.18 Å, all of the Sc1–Sc1 pairs at 4.55 Å and none of the Sc2–Sc2 pairs at 7.68 Å", "energy_meV_per_magnetic_atom": -0.9}, {"order": "parallel spins", "energy_meV_per_magnetic_atom": 0}, {"order": "the ground state's order (spins opposed in none of the Sc2–Sc2 pairs at 3.18 Å and all at 7.68 Å)", "energy_meV_per_magnetic_atom": 14.0}]}, "ground_state": {"method": "r²SCAN", "program": "dft", "energy_above_hull_meV_per_atom": 108}, "notes_on_the_results": {"notes": ["By their coarse meshes of k-points, the list's energies can be several meV off.", "Spins are parallel out to 7.22 Å, and opposed in all of the Sc2–Sc2 pairs at 7.41 Å and in all at 8.07 Å. The spins form alternating (010) layers, 7.2 to 9.2 Å apart.", "This is the lowest state found from 17 collinear starts. The list's distances and energies, per magnetic atom, are from rougher runs with fewer k-points, on the structure relaxed from parallel spins. With the two compared states relaxed and with the full k-points, this state lies 8.5 meV per magnetic atom below parallel spins. The order that is lowest in the list ends 6.4 meV per magnetic atom above this one. The list leaves out further states, from +17.5 up. The atoms that count as magnetic here are half of the Sc.", "This order ends lower than in the list, after a relaxation that strains the crystal by up to 3.4%."]}}